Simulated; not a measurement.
{"formula": "MnAl2TiO6", "space_group": "R3", "property": "magnetic ordering temperature, exchange couplings and magnons", "method": {"name": "r²SCAN+U (U = 1.7 eV on Mn and 1.4 eV on Ti) fit to collinear orders' energies, with a classical Monte Carlo", "program": "The DFT code and UppASD 6.0.2", "known_error": "On oxides and fluorides with a U it was mostly too low, and came within a quarter of the measured ordering temperature for 7 of 9 in our first test but only 1 of 11 in a second, where it gave 0.1 to 2 times the measured one, and it was far too high for a ferromagnetic iodide."}, "notes": ["The couplings are from the energies of collinear orders, with the relaxed crystal held. 20 runs were made, in cells of up to 40 atoms. The k-meshes have 24 to 60 points.", "The magnons are from linear spin-wave theory without anisotropy.", "The Curie–Weiss temperature is much rougher than an ordering temperature, and can have the wrong sign where couplings compete.", "A coupling's neighbours are the number of such pairs that an atom of its first site has, on average.", "With the same couplings, quantum spins S would have mean-field and Curie–Weiss temperatures (S + 1)/S times as large as these classical ones.", "With a U the couplings and magnons may still be too strong. Classical spins order too low, which can hide that in the temperature.", "The remaining notes are on the crystal's structure and ground state.", "In our tests on oxides of divalent Mn or Ni, the gap in r²SCAN with a U was mostly too narrow, by up to 1.8 eV.", "r²SCAN+U can choose the wrong magnetic order, or give one to a crystal that really has none."], "values": {"neel_temperature_K": 12, "mean_field_temperature_K": 20, "curie_weiss_temperature_K": -31, "model_keeps_the_order": true, "magnon_bandwidth_meV": 2.6, "fastest_magnon_speed_km_per_s": 1.8, "slowest_magnon_speed_km_per_s": 0.43, "mean_spins_with_what_they_induce_μB": {"Mn": 5.0}, "chief_couplings": [{"pair": "Mn–Mn", "distance_Å": 4.98, "neighbours": 6, "spins": "parallel", "J_meV": -0.23}, {"pair": "Mn–Mn", "distance_Å": 5.29, "neighbours": 6, "spins": "opposed", "J_meV": -1.1}, {"pair": "Mn–Mn", "distance_Å": 8.63, "neighbours": 6, "spins": "parallel", "J_meV": -0.01}, {"pair": "Mn–Mn", "distance_Å": 8.81, "neighbours": 6, "spins": "opposed", "J_meV": 0.0}]}, "structure": {"cell": {"a": 4.983, "c": 13.307}, "sites": [["Mn", "3a", 0, 0, 0], ["Al", "3a", 0, 0, 0.2199], ["Al", "3a", 0, 0, 0.7206], ["Ti", "3a", 0, 0, 0.514], ["O", "9b", 0.0294, 0.3421, 0.7936], ["O", "9b", 0.0717, 0.718, 0.2882]], "relaxed_in": "r²SCAN+U (U = 1.7 eV on Mn and 1.4 eV on Ti)", "starting_structure": "a calculated one from the Alexandria database"}, "ground_state": {"method": "r²SCAN+U", "program": "dft", "energy_above_hull_meV_per_atom": 60, "magnetic_order": "antiferromagnetic"}, "notes_on_the_results": {"notes": ["They are fitted to E = −Σ J e·e over pairs of unit vectors, so a positive J favours parallel spins. There are 7 couplings, out to 9.3 Å, which take in those of longer bonds. Of the couplings, 3 are too small to tell from none, and taken as none. The fit misses the energies by 0.00 meV per spin, where those energies span 6.6 meV per spin.", "All of one atom's couplings add up to: Mn +5.13 meV. In such a sum each counts as positive where it favours this order. In the model, parallel spins lie 6.6 meV per spin above this order, with the structure held.", "In the model this order is stable against every small turn, so no spiral, canting or other order lies lower."]}, "run_times": {"this_property": ["r²SCAN+U single point, 2 runs (20 atoms, 49 k-points, spin-polarised): 14 to 17 s each on 4 vCPUs (AMD EPYC).", "r²SCAN+U single point, 18 runs (spin-polarised): from 8 s (40 atoms, 25 k-points) to 33 s (40 atoms, 36 k-points) on 16 vCPUs (AMD EPYC), summing to 5.9 min.", "UppASD, classical Heisenberg Monte Carlo temperature scan with the model's ground state and spin waves (2 spins and 24 couplings per cell, supercells of some thousands of spins): 26 s on 16 vCPUs (AMD EPYC).", "Together these used 1.7 vCPU-hours."]}}